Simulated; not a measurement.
{"formula": "Ba4Ga4SnSe12", "space_group": "P-42_1c", "property": "electronic permittivity and Born charges", "method": {"name": "HSE06 perturbation theory, with the ions held, on the structure from r²SCAN+rVV10", "program": "dft", "known_error": "In our tests of HSE06 on 19 crystals without moments, the electronic permittivity was typically 2% from the measured one, and at worst 35% too low."}, "notes": ["Those differ slightly, which adds to the error of any difference between the runs, and can by itself fail a check.", "The indices and the reflectance, at normal incidence, hold well below the gap and above the vibrations, and the polarisability is by Clausius and Mossotti's relation. A single permittivity is a mean over directions, and the single index and the reflectance follow from the mean electronic permittivity. The principal indices are listed lowest first, and the birefringence is their spread.", "Tensors have x along a and y in the plane of a and b, and a Born tensor is that of the atom at its site's listed position, with a row for each direction of the field. An element's sites are numbered in the structure's order.", "The structure's stability wasn't tested in HSE06.", "The values leave out spin–orbit coupling.", "The remaining notes are on the crystal's structure and ground state.", "The gap in r²SCAN+rVV10 is typically 20 to 30% too narrow, by our tests.", "With spin–orbit coupling a gap in r²SCAN+rVV10 is usually too narrow, so it needn't be nearer the real one than the gap without."], "caution": "The crystal's structure or ground state is in some doubt; see the notes after the results.", "structure": {"cell": {"a": 13.663, "c": 6.487}, "sites": [["Ba", "8e", 0.0207, 0.3062, 0.4534], ["Ga", "8e", 0.1431, 0.7556, 0.9477], ["Sn", "2a", 0, 0, 0], ["Se", "8e", 0.0138, 0.6417, 0.9559], ["Se", "8e", 0.0919, 0.8947, 0.7422], ["Se", "8e", 0.1961, 0.794, 0.2924]], "relaxed_in": "r²SCAN+rVV10", "starting_structure": "a measured one from the Crystallography Open Database"}, "values": {"electronic_permittivity": 5.82, "refractive_index": 2.41, "principal_refractive_indices": [2.392, 2.392, 2.453], "birefringence": 0.062, "reflectance_below_the_gap": 0.171, "electronic_polarisability_Å3_per_formula_unit": 89.1, "electronic_permittivity_tensor": [[5.72, 0, 0], [0, 5.72, 0], [0, 0, 6.02]], "born_charges_e": [{"site": "Ba", "mean": 2.82, "tensor": [[2.83, -0.18, 0.2], [-0.16, 2.8, -0.05], [-0.04, 0.06, 2.81]]}, {"site": "Ga", "mean": 2.51, "tensor": [[2.49, -0.04, 0.29], [-0.13, 2.5, -0.61], [-0.12, 0.4, 2.56]]}, {"site": "Sn", "mean": 3.02, "tensor": [[3.4, 0.46, 0], [-0.46, 3.4, 0], [0, 0, 2.26]]}, {"site": "Se1", "mean": -2.17, "tensor": [[-2.56, -0.51, 0], [-0.6, -1.95, 0.09], [-0.06, -0.07, -2.01]]}, {"site": "Se2", "mean": -1.79, "tensor": [[-1.65, 0.22, 0.03], [0.42, -2.47, 0.22], [0.13, 0.03, -1.27]]}, {"site": "Se3", "mean": -2.12, "tensor": [[-1.74, 0.15, -0.29], [0.03, -1.95, -0.11], [-0.48, 0.02, -2.66]]}]}, "ground_state": {"method": "r²SCAN+rVV10", "program": "dft", "energy_above_hull_meV_per_atom": 0, "magnetic_order": "none"}, "notes_on_the_results": {"notes": ["The field's first k-mesh was too coarse, so HSE06's response is from a finer one.", "The remaining notes are on the crystal's structure and ground state.", "The ground state's band edges weren't searched for again with spin–orbit coupling, so its gap with that may be too wide."]}, "run_times": {"this_property": ["HSE06 single point (42 atoms, 4 k-points): 90 s on 16 vCPUs (AMD EPYC).", "HSE06 DFPT permittivity and Born charges with their ground state (42 atoms, 4 k-points): 61 min on 32 vCPUs (Intel Xeon).", "r²SCAN DFPT permittivity and Born charges with their ground state (42 atoms, 4 k-points): 7.8 min on 16 vCPUs (AMD EPYC).", "r²SCAN DFPT permittivity and Born charges with their ground state (42 atoms, 12 k-points, further k-points of its own for the field's response): 3.3 min on 16 vCPUs (AMD EPYC).", "HSE06 DFPT permittivity and Born charges with their ground state (42 atoms, 12 k-points, further k-points of its own for the field's response): 59 min on 32 vCPUs (Intel Xeon).", "Together these used 67 vCPU-hours."]}}